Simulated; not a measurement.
{"formula": "Ca2Ag3Sn5", "space_group": "Cmc2_1", "property": "plasma frequency and Fermi velocity", "method": {"name": "r²SCAN", "program": "The DFT code and BoltzTraP2 26.3.1", "known_error": "In our tests on 28 metals, its plasma frequencies missed the measured ones by 13% in the median and were mostly too high, most of all in the magnets Fe and FeSn, at 1.7 and 2.6 times the measured."}, "notes": ["BoltzTraP2 interpolated the bands from 1347 irreducible k-points. The sums over the Fermi surface are at 300 K, without spin–orbit coupling. The plasma frequency is Drude's, unscreened. All electrons are taken to have one mean free path λ, which isn't calculated. Correlations that make electrons heavier are left out.", "The remaining notes are on the crystal's structure and ground state.", "r²SCAN puts grey tin, the reference for Sn, about 0.1 eV per atom too far below white tin, the metal (against the real difference in Mehl et al., arXiv:2010.07168). So a metal's formation energy can be about 0.1 eV too high for each Sn atom, as our fit to measured intermetallics also finds, with a wide scatter. That changes its energy above the hull only where elemental Sn is a competing phase."], "values": {"plasma_frequency_eV": 3.14, "rms_fermi_velocity_1e5_m_per_s": 4.88, "resistivity_times_mean_free_path_1e-16_ohm_m2": 26.0, "lowest_plasma_frequency_eV": 2.37, "highest_plasma_frequency_eV": 3.68, "resistivity_times_mean_free_path_along_best_axis_1e-16_ohm_m2": 19.9, "resistivity_times_mean_free_path_along_worst_axis_1e-16_ohm_m2": 41.7}, "structure": {"cell": {"a": 4.722, "b": 27.275, "c": 7.651}, "sites": [["Ca", "4a", 0, 0.0196, 0], ["Ca", "4a", 0, 0.3282, 0.0203], ["Ag", "4a", 0, 0.1046, 0.7216], ["Ag", "4a", 0, 0.2749, 0.5269], ["Ag", "4a", 0, 0.4502, 0.7903], ["Sn", "4a", 0, 0.1008, 0.3447], ["Sn", "4a", 0, 0.2046, 0.817], ["Sn", "4a", 0, 0.2088, 0.2327], ["Sn", "4a", 0, 0.3821, 0.4898], ["Sn", "4a", 0, 0.4523, 0.1778]], "relaxed_in": "r²SCAN", "starting_structure": "a calculated one from the Alexandria database"}, "ground_state": {"method": "r²SCAN", "program": "dft", "energy_above_hull_meV_per_atom": 79, "magnetic_order": "none"}, "notes_on_the_results": {"notes": ["The plasma frequency is 3.68 eV along c, 3.25 along a and 2.37 along b, with a root mean square of 3.14. On their own k-mesh, these sums have 0.39 states per eV and atom at the Fermi level.", "The resistivity times λ is 19.9 × 10⁻¹⁶ Ω m² along c, 24.3 along a and 41.7 along b, with a harmonic mean of 26.0."]}, "run_times": {"this_property": ["r²SCAN single point with band energies, 10 runs (20 atoms, 135 k-points): from 56 s (bands at 40 k-points) to 5.3 min (bands at 320 k-points) on 16 vCPUs (Intel Xeon), summing to 33 min.", "BoltzTraP2, band interpolation and Boltzmann transport, 5 runs (20 atoms, 11 bands): from 3 s (40 irreducible k-points) to 10 s (1,347 irreducible k-points) on 4 vCPUs (AMD EPYC), summing to 26 s.", "Together these used 8.7 vCPU-hours."]}}